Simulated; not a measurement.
{"formula": "NiPd2O2(SeO4)", "space_group": "C2/c", "property": "orbital make-up of the electronic states", "method": {"name": "r²SCAN+U (U = 2.4 eV on Ni), with Löwdin's projections of the states", "program": "our DFT code", "known_error": "In our tests on eleven compounds of Cr to Ni, VASP's U, which acts on other orbitals than our DFT code's, gave the d states 1 to 9 points more of the valence edge, in one made the lowest empty state another band's, and moved the d states' centre up by up to 0.4 eV and the anion's p down by up to 0.6 in the five where those were compared, while another choice of orbitals often changes a share by 10 to 60% of itself."}, "notes": ["Our DFT code projects the states on free atoms' orbitals, made orthogonal by Löwdin's method, and our own script averages over energy, so counts and shares are approximate.", "A shell's centre is the mean energy of the middle 80% of its filled states, over all its element's atoms, and its marks are the means around their 10% and 90% points. Its count includes its share of the bonds, so a formally empty shell has one too.", "What a shell has below the lowest energy that is counted, as in the 2s bands of N, O and F, is left out, so its count can be short.", "Energies are from the valence-band top, and states are counted down to −12 eV. A shell may have gaps between its marks, so its centre is a mean and needn't be a level. Weight in a distant band can pull a mark far out, and the centre too.", "The U lowers the filled states of the shell that it acts on and raises the empty ones, so these figures depend on its size.", "The shares of the highest filled and the lowest empty state are means over any states that are degenerate with them. Those within 0.3 eV can differ, since a flatter band nearby can outweigh that state.", "The rest of the states lies in shells that aren't named, such as most elements' outer s, or in no orbital, as between the atoms. Most metals' empty p shells aren't projected on, so their neighbours' counts and shares take in part of that weight.", "These states are calculated without spin–orbit coupling, which would split Se 4p.", "The remaining notes are on the crystal's structure and ground state.", "In our tests on oxides of divalent Mn or Ni, the gap in r²SCAN with a U was mostly too narrow, by up to 1.8 eV.", "r²SCAN+U can choose the wrong magnetic order, or give one to a crystal that really has none."], "caution": "The crystal's structure or ground state is in some doubt; see the notes after the results.", "values": {"filled_shells": {"Ni 3d": {"electrons_per_atom": 8.2, "centre_eV": -3.62, "lower_mark_eV": -6.3, "upper_mark_eV": -1.9}, "Pd 4d": {"electrons_per_atom": 8.1, "centre_eV": -3.48, "lower_mark_eV": -6.4, "upper_mark_eV": -1.0}, "Se 4p": {"electrons_per_atom": 2.1, "centre_eV": -6.14, "lower_mark_eV": -8.0, "upper_mark_eV": -2.0}, "O 2p": {"electrons_per_atom": 4.8, "centre_eV": -4.01, "lower_mark_eV": -7.2, "upper_mark_eV": -1.0}}, "shares_within_0.3_eV_of_the_valence_band_top_percent": {"O 2p": 59, "Pd 4d": 34, "Se 4p": 1, "Ni 3d": 1, "the rest": 5}, "shares_within_0.3_eV_of_the_conduction_band_bottom_percent": {"Pd 4d": 53, "O 2p": 37, "Se 4p": 1, "Ni 3d": 1, "the rest": 8}, "shares_of_the_highest_filled_state_percent": {"O 2p": 58, "Pd 4d": 36, "Se 4p": 1, "the rest": 5}, "shares_of_the_lowest_empty_state_percent": {"Pd 4d": 49, "O 2p": 42, "Se 4p": 2, "the rest": 7}}, "structure": {"cell": {"a": 12.519, "b": 7.043, "c": 5.358, "beta": 105.96}, "sites": [["Ni", "4e", 0, 0.1075, 0.25], ["Pd", "8f", 0.2474, 0.3236, 0.2208], ["Se", "4e", 0, 0.6885, 0.25], ["O", "8f", 0.0827, 0.1321, 0.6528], ["O", "8f", 0.0858, 0.2862, 0.1046], ["O", "8f", 0.22, 0.419, 0.5767]], "relaxed_in": "r²SCAN+U (U = 2.4 eV on Ni)", "starting_structure": "a calculated one from the Alexandria database"}, "ground_state": {"method": "r²SCAN+U", "program": "our DFT code", "energy_above_hull_meV_per_atom": 116, "magnetic_order": "antiferromagnetic"}, "notes_on_the_results": {"notes": ["The remaining notes are on the crystal's structure and ground state.", "The electrons with a U may settle in several states, and this is the lowest that a search found in this cell."]}, "run_times": {"this_property": ["Our DFT code, r²SCAN+U single point with density of states (40 atoms, 80 k-points, 504-point k-mesh for the density of states, spin-polarised): 4.7 min on 16 vCPUs (AMD EPYC)."]}}